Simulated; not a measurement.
{"formula": "Ca4AuSnN2", "space_group": "Amm2", "property": "Mössbauer parameters", "of": {"nucleus": "119Sn"}, "method": {"name": "r²SCAN", "program": "dft", "known_error": "In our tests its isomer shifts missed 27 measured ones by 0.12 mm/s on average, and its splittings were typically a quarter off, and too large for tin(II)."}, "notes": ["The parameters are for atoms at rest. Velocities are for the γ ray of 23.87 keV. The splitting has the sign of eQVzz, for the excited level's tabulated quadrupole moment Q of −132 mb (Stone, IAEA, INDC(NDS)-0833, 2021).", "The isomer shift is against CaSnO₃ or SnO₂, from the density at the nucleus by a straight line that is fitted to the measured shifts of 27 sites. How well it ranks similar crystals hasn't been tested.", "Spin–orbit coupling is left out, which can move the gradients at and beside Au and Sn. In our tests it moved some heavy elements' by next to nothing, and Bi's in Bi₂Se₃ by over half."], "structure": {"cell": {"a": 4.931, "b": 3.543, "c": 19.208}, "sites": [["Ca", "2a", 0, 0, 0], ["Ca", "2a", 0, 0, 0.1676], ["Ca", "2b", 0.5, 0, 0.3959], ["Ca", "2b", 0.5, 0, 0.5648], ["Au", "2a", 0, 0, 0.8105], ["Sn", "2b", 0.5, 0, 0.7498], ["N", "2a", 0, 0, 0.5843], ["N", "2b", 0.5, 0, 0.9785]], "relaxed_in": "r²SCAN", "starting_structure": "a calculated one from the Open Quantum Materials Database"}, "values": {"sites": {"Sn": {"isomer_shift_mm_per_s": 2.11, "quadrupole_splitting_mm_per_s": -1.64, "Vzz_1e21_V_per_m2": 19.2, "asymmetry": 0.43, "Vzz_axis": "along b"}}}, "ground_state": {"method": "r²SCAN", "program": "dft", "energy_above_hull_meV_per_atom": 37, "magnetic_order": "none"}, "notes_on_the_results": {"notes": ["At Sn, a coarser mesh of k-points changes the quadrupole splitting by 0.11 mm/s.", "By Löwdin's projections, Sn's valence shell holds 1.54 s and 3.13 p electrons, of which the p orbital along the axis of Vzz holds 0.87 electrons, and the two across it 1.13 each on average. These counts move charge from anions to cations, so they compare only between sites with like neighbours, and to about 0.03 electron. In our tests such counts followed large changes of a gradient, but not always those of about 10%. In a few test crystals an s electron was worth about +3.6 mm/s of shift, and a p electron −0.4."]}, "run_times": {"this_property": ["r²SCAN single point with electric field gradients, 2 runs (8 atoms): 20 s (1,188 k-points) and 32 s (2,688 k-points) on 16 vCPUs (AMD EPYC).", "r²SCAN single point (8 atoms, 560 k-points): 53 s on 4 vCPUs (AMD EPYC).", "Together these used 17 vCPU-minutes."]}}